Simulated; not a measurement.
{"formula": "Ca2ZnN2", "space_group": "I4/mmm", "property": "Seebeck coefficient against doping and temperature", "of": {"carriers": "holes"}, "method": {"name": "Boltzmann equation at a constant relaxation time, on HSE06's bands with spin–orbit coupling, as our own script fitted them to its levels and r²SCAN's", "program": "The DFT code and BoltzTraP2 26.3.1", "known_error": "In our tests on 16 doped crystals with gaps under 1 eV in r²SCAN, it missed 66 measured coefficients by 20 μV/K in the median, and nine in ten by under 70."}, "notes": ["BoltzTraP2 interpolated the bands from 311 k-points that symmetry leaves distinct, and misses further points near the edges by about 1 meV.", "Each mass is that of one parabolic band with as many holes and the same conductivity or Seebeck coefficient.", "The values without an axis are for grains of all orientations side by side.", "While one sign of carrier conducts, the coefficient depends on how the relaxation time changes with energy, and not on its length. The second set of values has scattering in proportion to the density of states, which in doped crystals missed measurements by more, nearly always falling short, and sometimes had the wrong sign.", "The highest power factor is sought among the dopings of 10¹⁷ to 10²¹ per cm³ that give the coefficient the carriers' own sign, and leave the Fermi level within 0.5 eV of the gap.", "Doping only moves the Fermi level in the static crystal's bands, which is crude at 10²¹ per cm³. Phonon drag and polarons are left out, and whether the crystal can be so doped or so heated isn't calculated."], "caution": "Some of these results are doubtful; see the notes after them.", "values": {"net_doping_per_cm3": [1e+18, 1e+19, 1e+20, 1e+21], "seebeck_coefficient_microvolt_per_K": {"300 K": [574, 378, 196, 64], "600 K": [675, 478, 283, 110], "900 K": [724, 527, 330, 144]}, "seebeck_coefficient_with_scattering_by_density_of_states_microvolt_per_K": {"300 K": [488, 295, 133, 47], "600 K": [608, 411, 224, 83], "900 K": [671, 473, 280, 112]}, "seebeck_coefficient_by_axis_microvolt_per_K": {"a": {"300 K": [576, 380, 198, 66], "600 K": [679, 481, 287, 112], "900 K": [727, 530, 333, 145]}, "c": {"300 K": [553, 356, 170, 32], "600 K": [634, 436, 241, 74], "900 K": [683, 485, 289, 112]}}, "conductivity_over_relaxation_time_1e18_per_ohm_m_s": {"300 K": [0.026, 0.26, 2.6, 25], "600 K": [0.026, 0.25, 2.5, 24], "900 K": [0.024, 0.24, 2.4, 23]}, "conductivity_over_relaxation_time_by_axis_1e18_per_ohm_m_s": {"a": {"300 K": [0.036, 0.36, 3.6, 35], "600 K": [0.035, 0.35, 3.5, 34], "900 K": [0.034, 0.34, 3.4, 33]}, "c": {"300 K": [0.008, 0.079, 0.74, 4.0], "600 K": [0.0059, 0.059, 0.56, 3.6], "900 K": [0.0046, 0.046, 0.45, 3.3]}}, "undoped_seebeck_coefficient_microvolt_per_K": {"900 K": 34}, "undoped_seebeck_coefficient_with_scattering_by_density_of_states_microvolt_per_K": {"900 K": 282}, "undoped_seebeck_coefficient_by_axis_microvolt_per_K": {"a": {"900 K": 7}, "c": {"900 K": 718}}, "undoped_conductivity_over_relaxation_time_1e18_per_ohm_m_s": {"900 K": 0.00068}, "undoped_conductivity_over_relaxation_time_by_axis_1e18_per_ohm_m_s": {"a": {"900 K": 0.00098}, "c": {"900 K": 7.9e-05}}, "undoped_carriers_of_each_sign_per_cm3": {"900 K": 1.5e+16}, "fermi_level_below_the_valence_band_top_eV": {"300 K": [-0.1, -0.04, 0.03, 0.18], "600 K": [-0.26, -0.14, -0.02, 0.17], "900 K": [-0.45, -0.27, -0.09, 0.15]}, "conductivity_mass_in_electron_masses": {"300 K": [1.1, 1.1, 1.1, 1.1], "600 K": [1.1, 1.1, 1.1, 1.2], "900 K": [1.2, 1.2, 1.2, 1.2]}, "seebeck_mass_in_electron_masses": {"300 K": [1.9, 1.9, 2.0, 2.2], "600 K": [2.0, 2.0, 2.1, 2.0], "900 K": [2.0, 2.0, 2.0, 1.9]}, "highest_power_factor_over_relaxation_time_1e10_W_per_m_K2_s": {"300 K": 12, "600 K": 31, "900 K": 48}, "doping_at_that_power_factor_per_cm3": {"300 K": 4e+20, "600 K": 6e+20, "900 K": 8e+20}, "seebeck_coefficient_at_that_power_factor_microvolt_per_K": {"300 K": 107, "600 K": 147, "900 K": 161}, "gap_of_these_bands_eV": 1.63}, "structure": {"cell": {"a": 3.571, "c": 12.503}, "sites": [["Ca", "4e", 0, 0, 0.3369], ["Zn", "2a", 0, 0, 0], ["N", "4e", 0, 0, 0.1456]], "relaxed_in": "r²SCAN", "starting_structure": "a measured one from the Crystallography Open Database"}, "ground_state": {"method": "r²SCAN", "program": "dft", "energy_above_hull_meV_per_atom": 0, "magnetic_order": "none"}, "notes_on_the_results": {"notes": ["The bands are r²SCAN's, corrected by a fit to HSE06's own levels at 58 k-points. Near the edges the fit misses a point that is left out of it by about 1 meV, on average.", "The bands have a gap of 1.63 eV, against a gap of 1.00 eV in r²SCAN with spin–orbit coupling.", "Within 0.3 eV of their top, the valence bands have maxima at the zone-boundary point k = (0, 0, 1) (one valley) and at the zone-boundary point k = (0, 0, 1) (one valley, 0.02 eV lower). Here k is in the reciprocal axes of the conventional cell. Valleys with a barrier of under 15 meV between them count as one.", "The undoped values hang on the gap, and the coefficient above all on the assumption that electrons and holes have the same relaxation time. At 900 K they hold only for a perfect crystal, since a real one's defects can outnumber so few carriers. At 900 K the coefficient can be tens of μV/K off, since the sums count no state over 18 kT from the Fermi level. At 300 and 600 K the gap is too wide for the sums to give them.", "The remaining notes are on the crystal's structure and ground state.", "At its size, the gap in r²SCAN is typically 20 to 40% too narrow, by our tests, and can be under half the real one."]}, "run_times": {"this_property": ["r²SCAN+SOC single point with band energies, 3 runs (5 atoms, 147 k-points): from 10 s (bands at 21 k-points) to 16 s (bands at 60 k-points) on 4 vCPUs (AMD EPYC), summing to 37 s.", "r²SCAN+SOC single point with band energies, 2 runs (5 atoms, 147 k-points): 10 s (bands at 141 k-points) and 11 s (bands at 136 k-points) on 16 vCPUs (AMD EPYC).", "Gaussian-process model of a hybrid's correction to the bands, 3 runs: 1 s each on 4 vCPUs (Intel Xeon), summing to 3 s.", "HSE06+SOC single point with band energies, 2 runs (5 atoms, 147 k-points, light settings): 38 s (bands at 21 k-points) and 46 s (bands at 17 k-points) on 16 vCPUs (AMD EPYC).", "BoltzTraP2, band interpolation and Boltzmann transport (5 atoms, 6 bands, 311 irreducible k-points): 5 s on 4 vCPUs (Intel Xeon).", "BoltzTraP2, band interpolation and search for valleys (5 atoms, 6 bands, 311 irreducible k-points): 3 s on 4 vCPUs (Intel Xeon).", "Together these used 31 vCPU-minutes."]}}